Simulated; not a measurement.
{"title": "GaH(g) → GaH*, on GaN(10-10)", "sort": "adsorption of a growth species", "process": "epitaxy on GaN from the vapour, or its doping, pretreatment or contamination", "equation": "GaH(g) → GaH*", "surface": "GaN(10-10): the unreconstructed m-plane. It is clean. In the equation, * marks a group on the surface.", "molecules": ["gallium monohydride"], "series": [{"series": "adsorption of a growth species, as the reaction changes (crystal: GaN; face: (10-10); cover: none)", "what_changes": "the reaction", "here": "GaH(g) → GaH*"}, {"series": "adsorption of a growth species, as the face changes (reaction: GaH(g) → GaH*; crystal: GaN; cover: none)", "what_changes": "the face", "here": "(10-10)"}, {"series": "adsorption of a growth species, as the crystal changes (reaction: GaH(g) → GaH*; face: (10-10); cover: none)", "what_changes": "the crystal", "here": "GaN"}], "method": {"slab": "The slab has 6 atomic layers, and was built at the bulk's r²SCAN+rVV10 lattice constants. Its lowest two layers are held, as is the underside's ending of H. The top's reconstruction and cover were chosen, and weren't tested against others. For this record DFT relaxed all but the 48 held atoms of the slab's 112 (Ga₄₈N₄₈H₁₆), in a periodic cell of 12.71 by 10.35 Å at 90° (1.32 nm²) that is 22.5 Å high.", "dft": "Plane-wave PAW DFT in our DFT code, with a cutoff of 510 eV (around which the plane waves fade out), a 2×2 mesh of k-points shifted from Γ by 0.5 and 0.5 of a step, Gaussian smearing of 0.02 eV and a dipole correction. Each gas is one molecule in a box, at the same cutoff. Structures were converged on r²SCAN+rVV10's own forces, to 0.03 eV/Å unless a doubt says otherwise, by our optimiser, in which a learned potential only chooses the next point. Each energy is then a single point with a search for lower electronic states, magnetic ones included. The values in HSE06-D3(BJ), rev-vdW-DF2, RPBE and ωB97M-V are such single points on r²SCAN+rVV10's structures, and not those methods' own minima or saddles. RPBE has no dispersion term, so can put a state that dispersion binds, as it does a large adsorbed molecule, far too high.", "search": "Where a state's sites or forms were searched, that was done with the potential PET-MAD (PET-MAD-S 1.6, learned from r²SCAN without spin), with D3(BJ) added. DFT relaxed the lowest few, and its lowest is given, passing over any that were seen to have split or swapped atoms. A lower form may exist."}, "known_errors": ["This sort of step hasn't been checked against measurements. Where 17 of our saddles' energies from the gas were set against experiments, mostly for small molecules on silicon and metals, r²SCAN+rVV10 was off by 0.38 eV on average (70% of their mean size), and too low in 16. On the same structures the error was 0.30 eV (55%) in rev-vdW-DF2, 0.28 eV (51%) in RPBE.", "On our structures, mostly of non-metals, VASP's single points repeated 133 of r²SCAN+rVV10's barriers to 0.008 eV on average (1% of their mean size), and 159 reaction energies to 0.012 eV (1%). A finer k-mesh moved such values by under 0.01 eV on average (under 1%), and by 0.17 eV at most.", "Energies are electronic ones, extrapolated to no smearing, with no zero-point, thermal or entropy terms and no spin–orbit coupling. They hold for this slab and coverage, and the slab's size wasn't varied for this case."], "values": [{"quantity": "adsorption energy", "definition": "The energy with the molecule in the lowest place that was found, less that of the surface and the molecule apart, so it's negative where it binds. No path from the gas was calculated.", "eV": {"r²SCAN+rVV10": -2.64, "HSE06-D3(BJ)": -2.62, "rev-vdW-DF2": -2.27, "RPBE": -1.85, "ωB97M-V": -2.39}, "agreement": "The slab's 4 methods with dispersion agree on the sign, and span 0.37 eV, or 14% of r²SCAN+rVV10's value. RPBE, without dispersion, has the same sign as r²SCAN+rVV10."}], "states": {"about": "All of these are r²SCAN+rVV10's, unless a key names another method. An atom's number is its place in the cell, and a bonded neighbour is any atom within about 1.3 times the sum of the covalent radii, which at a saddle can be a mere contact. A slab's gap and edges are those of the whole thin slab at its k-points, surface states and underside included, so they aren't the material's own. Those points omit Γ, so they can overstate even the slab's gap, and serve only to compare states. Where a molecule has no bound empty level, its LUMO is a state of its box. The dipole is the whole cell's, and is positive where its positive end is on top.", "each": [{"state": "the surface", "formula": "Ga₄₈N₄₈H₁₆", "forms_relaxed_by_dft": 1, "gap_eV": {"r²SCAN+rVV10": 2.66, "HSE06-D3(BJ)": 3.48}, "band_edges_from_the_vacuum_eV": {"r²SCAN+rVV10": {"highest_filled": -5.93, "lowest_empty": -3.26}, "HSE06-D3(BJ)": {"highest_filled": -6.32, "lowest_empty": -2.83}}, "dipole_e_Å": 0.15}, {"state": "GaH in the gas", "formula": "GaH", "bonded_neighbours_Å": {"Ga1": "H2 1.67", "H2": "Ga1 1.67"}, "bader_charges_e": {"Ga1": 0.51, "H2": -0.51}, "homo_lumo_gap_eV": {"r²SCAN+rVV10": 3.02, "HSE06-D3(BJ)": 3.52}}, {"state": "GaH on the surface", "formula": "Ga₄₉N₄₈H₁₇", "forms_relaxed_by_dft": 2, "bonded_neighbours_Å": {"Ga113": "H114 1.56, N14 1.99, Ga2 2.49", "H114": "Ga113 1.56"}, "bader_charges_e": {"Ga113": 0.79, "H114": -0.37}, "gap_eV": {"r²SCAN+rVV10": 2.12, "HSE06-D3(BJ)": 2.91}, "band_edges_from_the_vacuum_eV": {"r²SCAN+rVV10": {"highest_filled": -5.33, "lowest_empty": -3.21}, "HSE06-D3(BJ)": {"highest_filled": -5.7, "lowest_empty": -2.79}}, "dipole_e_Å": 0.19, "positions_Å": "Ga2 4.77 2.59 14.05; N14 4.77 -0.63 13.93; Ga113 4.77 0.57 15.51; H114 4.77 -0.26 16.83"}]}, "run_times": ["relaxations with the learned potential PET-MAD and D3(BJ) (114 atoms): 62 s on 8 vCPUs (Intel Xeon).", "r²SCAN+rVV10 relaxation in our DFT code, with the learned potential PET-MAD choosing the steps, 3 runs (112 to 114 atoms): 51 to 64 s each on 16 vCPUs (AMD EPYC).", "r²SCAN+rVV10 single point in our DFT code, with a search for lower electronic states, 3 runs (112 to 114 atoms): 89 to 100 s each on 16 vCPUs (AMD EPYC).", "rev-vdW-DF2 single point in our DFT code, with a search for lower electronic states, 2 runs (112 to 114 atoms): 55 to 61 s each on 16 vCPUs (AMD EPYC).", "RPBE single point in our DFT code, with a search for lower electronic states, 2 runs (112 to 114 atoms): 50 to 51 s each on 16 vCPUs (AMD EPYC).", "HSE06-D3(BJ) single point in our DFT code, with a search for lower electronic states (112 atoms): 25 s on one H100.", "ωB97M-V single point in our DFT code, with a search for lower electronic states (112 atoms): 52 s on one H200.", "r²SCAN+rVV10 relaxation of a molecule in our DFT code, with the learned potential PET-MAD choosing the steps (2 atoms): 13 s on 8 vCPUs (AMD EPYC).", "r²SCAN+rVV10 single point of a molecule in our DFT code, with a search for lower electronic states (2 atoms): 20 s on 8 vCPUs (AMD EPYC).", "rev-vdW-DF2 single point of a molecule in our DFT code, with a search for lower electronic states (2 atoms): 9 s on 8 vCPUs (AMD EPYC).", "RPBE single point of a molecule in our DFT code, with a search for lower electronic states (2 atoms): 7 s on 8 vCPUs (AMD EPYC).", "HSE06-D3(BJ) single point of a molecule in our DFT code, with a search for lower electronic states (2 atoms): 10 s on 8 vCPUs (AMD EPYC).", "ωB97M-V single point of a molecule in our DFT code, with a search for lower electronic states (2 atoms): 28 s on 8 vCPUs (AMD EPYC).", "HSE06-D3(BJ) single point in our DFT code, with a search for lower electronic states (114 atoms): 31 s on one H200.", "ωB97M-V single point in our DFT code, with a search for lower electronic states (114 atoms): 54 s on one H100."]}